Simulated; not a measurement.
{"formula": "ZrNi4In", "space_group": "F-43m", "property": "electric field gradients and quadrupole couplings", "method": {"name": "r²SCAN", "program": "our DFT code", "known_error": "In our tests on 74 crystals, none a known magnet or with a U, 83 quadrupole couplings lay typically 10% from the measured ones, but small ones can be far off, and in four salts with nearly degenerate d orbitals Fe's Mössbauer splittings were mostly 1.6 to 3 times too large."}, "notes": ["The gradients are for atoms at rest. Vzz is the tensor's principal value of largest size. A coupling is the size of eQVzz/h, for the isotope's tabulated quadrupole moment Q (Stone, IAEA, INDC(NDS)-0833, 2021).", "Spin–orbit coupling is left out, which can move the gradients at and beside In. In our tests it moved some heavy elements' by next to nothing, and Bi's in Bi₂Se₃ by over half.", "The gradient at Ni is less sure than the known error says. In our repeats of gradients over 0.3 × 10²¹ V/m² that passed our other checks, our DFT code's and VASP's sizes differed by over a quarter at 17 of 48 sites of Ni and 12 of 44 of Ir, against 4% of all others.", "The gradients are those of the magnetic state, whose order, uneven filling of the orbitals or slight distortion can give a site a gradient or an asymmetry that the structure's symmetry forbids. Where it makes a site's atoms differ, the largest is given. An NQR line leaves out the hyperfine field of that order, which would split it."], "caution": "The crystal's structure or ground state is in some doubt; see the notes after the results.", "structure": {"cell": {"a": 6.862}, "sites": [["Zr", "4a", 0, 0, 0], ["Ni", "16e", 0.6248, 0.6248, 0.6248], ["In", "4c", 0.25, 0.25, 0.25]], "relaxed_in": "r²SCAN", "starting_structure": "a calculated one from the Materials Project"}, "values": {"sites": {"Zr": {"Vzz_1e21_V_per_m2": 0.0}, "Ni": {"Vzz_1e21_V_per_m2": -4.59, "asymmetry": 0.0, "Vzz_axis": "along ⟨111⟩", "isotope": "61Ni", "quadrupole_coupling_size_MHz": 18.0, "highest_NQR_line_MHz": 8.98}, "In": {"Vzz_1e21_V_per_m2": 0.0}}}, "ground_state": {"method": "r²SCAN", "program": "our DFT code", "energy_above_hull_meV_per_atom": 0, "magnetic_order": "ferromagnetic", "kind_of_order_is_decided_in_this_method": false}, "notes_on_the_results": {"notes": ["By Löwdin's projections, Ni's d orbitals hold 8.86 electrons, and dxy + dx²−y² − (dxz + dyz)/2 − dz² is +0.03, with z along the axis of Vzz. These counts move charge from anions to cations, so they compare only between sites with like neighbours, and to about 0.03 electron. A positive imbalance makes Vzz more positive, but uneven p orbitals, which aren't counted, often outweigh it.", "The remaining notes are on the crystal's structure and ground state.", "The magnetic order is undecided, since the lowest states are too close to rank with confidence. DFT often gives a metal weak moments that the real one lacks, so this one's may not be real."]}, "run_times": {"this_property": ["Our DFT code, r²SCAN single point with electric field gradients (6 atoms, 17×17×17 k-mesh, spin-polarised): 36 s on 16 vCPUs (AMD EPYC).", "Our DFT code, r²SCAN single point with electric field gradients (6 atoms, 13×13×13 k-mesh, spin-polarised): 97 s on 4 vCPUs (AMD EPYC).", "Our DFT code, r²SCAN single point (6 atoms, 10×10×10 k-mesh, spin-polarised): 81 s on 4 vCPUs (AMD EPYC).", "Together these used 21 vCPU-minutes."]}}